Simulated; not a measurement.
{"series": "Quadrupole couplings: pairs of H in oxygen vacancies in amorphous In–Ga–Zn oxide (In:Ga:Zn = 5:1:3)", "what_changes": "the site", "about": "These values are gathered from the members' own records, and the series may have further members that aren't given here. A pair of members is compared in the methods that have both. The methods disagree on it if two put it in opposite orders, each by more than any stated margin, and it's otherwise too close to tell if one is within that margin. Signs are counted likewise. A percentage is null where the mean size is within the margin. Agreement between methods doesn't show that they're right.", "quantities": [{"quantity": "the size of ²H's C_Q at an H on metal at charge 0, in MHz", "methods_and_checks": ["Plane-wave PAW DFT in VASP 6.6.1, with the potentials In_d, Ga_d_GW, Zn, O and H, at 450 eV, in a periodic amorphous cell of about 72 metal atoms, made self-consistent at the one k-point (¼, ¼, ¼). Each run begins with a rough one in PBEsol, which in a charged cell gives a BRMIX warning, as it starts from neutral atoms. Every run is a single point at a structure that r²SCAN relaxed in our DFT code, in a cell that a learned potential had quenched. A defect's structure is a minimum from a search about one site. It needn't be the lowest there, nor its charge the stable one. The cell has one defect for about 100 O, and a uniform background cancels any charge. Its O are matched to the perfect film's by the least movement, which also names any vacant site, and a distance from the defect is from the nearest of that site and its H. r²SCAN and LAK are meta-GGAs, and HSE06 is a screened hybrid. A quadrupole coupling, as NMR sees it, is C_Q = eQV_zz/h, where V_zz is the largest principal value in size of the electric field gradient at the nucleus, with the atoms at rest and no spin. η is that tensor's asymmetry, from 0 to 1, and near 1 the sign of C_Q means little. Q is 2.85783 for ²H, −25.58 for ¹⁷O, 772 for ¹¹⁵In, 107 for ⁷¹Ga and 122 for ⁶⁷Zn, in mb (Pyykkö, Mol. Phys. 116, 1328, 2018), the last good to 8%. The cores are frozen, so their polarisation is left out. The atoms described are any H, any hydroxyl's O, the nearest metal to any H on metal and, where electrons are trapped, the nearby metal or pair of metals whose spheres gain most s electrons in r²SCAN. Beside an H, those must also match the metals that hold the electrons in our DFT code. If that leaves no O or no metal, the most changed one is added, which is that within 4 Å whose 1s level the defect moves most, up or down. In, Ga and Zn count as bonded to O within 2.65, 2.35 and 2.5 Å, and to H within 2.45, 2.2 and 2.25, and H to O within 1.3. Against PySCF's r²SCAN with all electrons in 11 small molecules, the gradients at In, Ga and Zn were on average 10 to 12% too small with the usual potentials, and 2 to 4% with semicore ones, which free the next s and p shells. With either they were about 4% too small at O, and 3% too large at H. In four cells of amorphous InGaZnO₄, semicore potentials raised In's by 10%, Ga's by 9% and Zn's by 4%. No value here is corrected for that. In five defects' cells with the usual potentials, a cutoff of 600 eV or four k-points moved an element's in r²SCAN by under 1% on average. No larger cell was tried, and no second code has repeated a film. Against seven measured couplings of Zn, Ga and O in crystalline oxides and hydroxides, r²SCAN's median miss was 20%, which misses our bar of 15%, LAK's 20% and HSE06's 18%. r²SCAN's were 20 to 26% too small at three Ga, 43% at the one Zn, and up to 17% too large at three O. With semicore potentials, which we tried afterwards, its median miss was 18%. We found none at In or H, or in a film."], "members": [{"r²SCAN": 0.043, "LAK": 0.045, "HSE06": 0.045}, {"r²SCAN": 0.052, "LAK": 0.054, "HSE06": 0.053}, {"note": "Its form leaves a lasting rearrangement of the film.", "r²SCAN": 0.055, "LAK": 0.057, "HSE06": 0.056}, {"note": "Its form leaves a lasting rearrangement of the film.", "r²SCAN": 0.05, "LAK": 0.052, "HSE06": 0.052}, {"r²SCAN": 0.06, "HSE06": 0.06}, {"r²SCAN": 0.057, "LAK": 0.06, "HSE06": 0.059}, {"r²SCAN": 0.057, "LAK": 0.06, "HSE06": 0.059}, {"r²SCAN": 0.034, "LAK": 0.035, "HSE06": 0.035}, {"r²SCAN": 0.075, "LAK": 0.077, "HSE06": 0.078}, {"r²SCAN": 0.075, "LAK": 0.078, "HSE06": 0.077}, {"LAK": 0.065, "HSE06": 0.065}, {"r²SCAN": 0.043, "LAK": 0.044, "HSE06": 0.045}]}, {"quantity": "the size of ²H's C_Q at an H on metal at charge +2, in MHz", "methods_and_checks": ["Plane-wave PAW DFT in VASP 6.6.1, with the potentials In_d, Ga_d_GW, Zn, O and H, at 450 eV, in a periodic amorphous cell of about 72 metal atoms, made self-consistent at the one k-point (¼, ¼, ¼). Each run begins with a rough one in PBEsol, which in a charged cell gives a BRMIX warning, as it starts from neutral atoms. Every run is a single point at a structure that r²SCAN relaxed in our DFT code, in a cell that a learned potential had quenched. A defect's structure is a minimum from a search about one site. It needn't be the lowest there, nor its charge the stable one. The cell has one defect for about 100 O, and a uniform background cancels any charge. Its O are matched to the perfect film's by the least movement, which also names any vacant site, and a distance from the defect is from the nearest of that site and its H. r²SCAN and LAK are meta-GGAs, and HSE06 is a screened hybrid. A quadrupole coupling, as NMR sees it, is C_Q = eQV_zz/h, where V_zz is the largest principal value in size of the electric field gradient at the nucleus, with the atoms at rest and no spin. η is that tensor's asymmetry, from 0 to 1, and near 1 the sign of C_Q means little. Q is 2.85783 for ²H, −25.58 for ¹⁷O, 772 for ¹¹⁵In, 107 for ⁷¹Ga and 122 for ⁶⁷Zn, in mb (Pyykkö, Mol. Phys. 116, 1328, 2018), the last good to 8%. The cores are frozen, so their polarisation is left out. The atoms described are any H, any hydroxyl's O, the nearest metal to any H on metal and, where electrons are trapped, the nearby metal or pair of metals whose spheres gain most s electrons in r²SCAN. Beside an H, those must also match the metals that hold the electrons in our DFT code. If that leaves no O or no metal, the most changed one is added, which is that within 4 Å whose 1s level the defect moves most, up or down. In, Ga and Zn count as bonded to O within 2.65, 2.35 and 2.5 Å, and to H within 2.45, 2.2 and 2.25, and H to O within 1.3. Against PySCF's r²SCAN with all electrons in 11 small molecules, the gradients at In, Ga and Zn were on average 10 to 12% too small with the usual potentials, and 2 to 4% with semicore ones, which free the next s and p shells. With either they were about 4% too small at O, and 3% too large at H. In four cells of amorphous InGaZnO₄, semicore potentials raised In's by 10%, Ga's by 9% and Zn's by 4%. No value here is corrected for that. In five defects' cells with the usual potentials, a cutoff of 600 eV or four k-points moved an element's in r²SCAN by under 1% on average. No larger cell was tried, and no second code has repeated a film. Against seven measured couplings of Zn, Ga and O in crystalline oxides and hydroxides, r²SCAN's median miss was 20%, which misses our bar of 15%, LAK's 20% and HSE06's 18%. r²SCAN's were 20 to 26% too small at three Ga, 43% at the one Zn, and up to 17% too large at three O. With semicore potentials, which we tried afterwards, its median miss was 18%. We found none at In or H, or in a film."], "members": [{"r²SCAN": 0.046, "LAK": 0.048, "HSE06": 0.048}, {"r²SCAN": 0.044, "LAK": 0.046, "HSE06": 0.045}, {"r²SCAN": 0.046, "LAK": 0.048, "HSE06": 0.048}, {"note": "Its form leaves a lasting rearrangement of the film.", "LAK": 0.066, "HSE06": 0.066}, {"r²SCAN": 0.048, "LAK": 0.05, "HSE06": 0.05}]}, {"quantity": "the size of ²H's C_Q at a hydroxyl's H at charge +2, in MHz", "methods_and_checks": ["Plane-wave PAW DFT in VASP 6.6.1, with the potentials In_d, Ga_d_GW, Zn, O and H, at 450 eV, in a periodic amorphous cell of about 72 metal atoms, made self-consistent at the one k-point (¼, ¼, ¼). Each run begins with a rough one in PBEsol, which in a charged cell gives a BRMIX warning, as it starts from neutral atoms. Every run is a single point at a structure that r²SCAN relaxed in our DFT code, in a cell that a learned potential had quenched. A defect's structure is a minimum from a search about one site. It needn't be the lowest there, nor its charge the stable one. The cell has one defect for about 100 O, and a uniform background cancels any charge. Its O are matched to the perfect film's by the least movement, which also names any vacant site, and a distance from the defect is from the nearest of that site and its H. r²SCAN and LAK are meta-GGAs, and HSE06 is a screened hybrid. A quadrupole coupling, as NMR sees it, is C_Q = eQV_zz/h, where V_zz is the largest principal value in size of the electric field gradient at the nucleus, with the atoms at rest and no spin. η is that tensor's asymmetry, from 0 to 1, and near 1 the sign of C_Q means little. Q is 2.85783 for ²H, −25.58 for ¹⁷O, 772 for ¹¹⁵In, 107 for ⁷¹Ga and 122 for ⁶⁷Zn, in mb (Pyykkö, Mol. Phys. 116, 1328, 2018), the last good to 8%. The cores are frozen, so their polarisation is left out. The atoms described are any H, any hydroxyl's O, the nearest metal to any H on metal and, where electrons are trapped, the nearby metal or pair of metals whose spheres gain most s electrons in r²SCAN. Beside an H, those must also match the metals that hold the electrons in our DFT code. If that leaves no O or no metal, the most changed one is added, which is that within 4 Å whose 1s level the defect moves most, up or down. In, Ga and Zn count as bonded to O within 2.65, 2.35 and 2.5 Å, and to H within 2.45, 2.2 and 2.25, and H to O within 1.3. Against PySCF's r²SCAN with all electrons in 11 small molecules, the gradients at In, Ga and Zn were on average 10 to 12% too small with the usual potentials, and 2 to 4% with semicore ones, which free the next s and p shells. With either they were about 4% too small at O, and 3% too large at H. In four cells of amorphous InGaZnO₄, semicore potentials raised In's by 10%, Ga's by 9% and Zn's by 4%. No value here is corrected for that. In five defects' cells with the usual potentials, a cutoff of 600 eV or four k-points moved an element's in r²SCAN by under 1% on average. No larger cell was tried, and no second code has repeated a film. Against seven measured couplings of Zn, Ga and O in crystalline oxides and hydroxides, r²SCAN's median miss was 20%, which misses our bar of 15%, LAK's 20% and HSE06's 18%. r²SCAN's were 20 to 26% too small at three Ga, 43% at the one Zn, and up to 17% too large at three O. With semicore potentials, which we tried afterwards, its median miss was 18%. We found none at In or H, or in a film."], "members": [{"r²SCAN": 0.215, "LAK": 0.213, "HSE06": 0.216}, {"r²SCAN": 0.276, "LAK": 0.275, "HSE06": 0.278}, {"r²SCAN": 0.241, "LAK": 0.24, "HSE06": 0.242}, {"note": "Its form leaves a lasting rearrangement of the film.", "r²SCAN": 0.196, "LAK": 0.194, "HSE06": 0.196}, {"r²SCAN": 0.144, "LAK": 0.139, "HSE06": 0.144}]}, {"quantity": "the size of ¹¹⁵In's C_Q at the nearest metal to an H on metal at charge 0, in MHz", "methods_and_checks": ["Plane-wave PAW DFT in VASP 6.6.1, with the potentials In_d, Ga_d_GW, Zn, O and H, at 450 eV, in a periodic amorphous cell of about 72 metal atoms, made self-consistent at the one k-point (¼, ¼, ¼). Each run begins with a rough one in PBEsol, which in a charged cell gives a BRMIX warning, as it starts from neutral atoms. Every run is a single point at a structure that r²SCAN relaxed in our DFT code, in a cell that a learned potential had quenched. A defect's structure is a minimum from a search about one site. It needn't be the lowest there, nor its charge the stable one. The cell has one defect for about 100 O, and a uniform background cancels any charge. Its O are matched to the perfect film's by the least movement, which also names any vacant site, and a distance from the defect is from the nearest of that site and its H. r²SCAN and LAK are meta-GGAs, and HSE06 is a screened hybrid. A quadrupole coupling, as NMR sees it, is C_Q = eQV_zz/h, where V_zz is the largest principal value in size of the electric field gradient at the nucleus, with the atoms at rest and no spin. η is that tensor's asymmetry, from 0 to 1, and near 1 the sign of C_Q means little. Q is 2.85783 for ²H, −25.58 for ¹⁷O, 772 for ¹¹⁵In, 107 for ⁷¹Ga and 122 for ⁶⁷Zn, in mb (Pyykkö, Mol. Phys. 116, 1328, 2018), the last good to 8%. The cores are frozen, so their polarisation is left out. The atoms described are any H, any hydroxyl's O, the nearest metal to any H on metal and, where electrons are trapped, the nearby metal or pair of metals whose spheres gain most s electrons in r²SCAN. Beside an H, those must also match the metals that hold the electrons in our DFT code. If that leaves no O or no metal, the most changed one is added, which is that within 4 Å whose 1s level the defect moves most, up or down. In, Ga and Zn count as bonded to O within 2.65, 2.35 and 2.5 Å, and to H within 2.45, 2.2 and 2.25, and H to O within 1.3. Against PySCF's r²SCAN with all electrons in 11 small molecules, the gradients at In, Ga and Zn were on average 10 to 12% too small with the usual potentials, and 2 to 4% with semicore ones, which free the next s and p shells. With either they were about 4% too small at O, and 3% too large at H. In four cells of amorphous InGaZnO₄, semicore potentials raised In's by 10%, Ga's by 9% and Zn's by 4%. No value here is corrected for that. In five defects' cells with the usual potentials, a cutoff of 600 eV or four k-points moved an element's in r²SCAN by under 1% on average. No larger cell was tried, and no second code has repeated a film. Against seven measured couplings of Zn, Ga and O in crystalline oxides and hydroxides, r²SCAN's median miss was 20%, which misses our bar of 15%, LAK's 20% and HSE06's 18%. r²SCAN's were 20 to 26% too small at three Ga, 43% at the one Zn, and up to 17% too large at three O. With semicore potentials, which we tried afterwards, its median miss was 18%. We found none at In or H, or in a film."], "members": [{"member": "cell 1, site 163, In 20 (4 O and 1 H)", "r²SCAN": 200.0, "LAK": 197.0, "HSE06": 211.0}, {"member": "cell 1, site 163, In 24 (5 O and 1 H)", "r²SCAN": 254.0, "LAK": 253.0, "HSE06": 267.0}, {"member": "cell 2, site 94, In 4 (5 O and 1 H)", "note": "Its form leaves a lasting rearrangement of the film.", "r²SCAN": 383.0, "LAK": 379.0, "HSE06": 399.0}, {"member": "cell 3, site 164, In 5 (3 O and 2 H)", "r²SCAN": 441.0, "LAK": 437.0, "HSE06": 462.0}, {"member": "cell 4, site 110, In 3 (5 O and 1 H)", "r²SCAN": 182.0, "LAK": 180.0, "HSE06": 188.0}, {"member": "cell 4, site 110, In 8 (4 O and 1 H)", "r²SCAN": 248.0, "LAK": 246.0, "HSE06": 266.0}, {"member": "cell 5, site 83, In 30 (4 O and 1 H)", "r²SCAN": 159.0, "LAK": 160.0, "HSE06": 165.0}, {"member": "cell 6, site 143, In 39 (4 O and 1 H)", "r²SCAN": 209.0, "LAK": 211.0, "HSE06": 219.0}], "agreement": {"margin": 2.0, "all methods": {"on_each_member's_sign": {"agree": 8, "disagree": 0}, "on_each_pair's_order": {"agree": 27, "disagree": 0, "too_close_to_tell": 1}}, "LAK against r²SCAN": {"on_each_member's_sign": {"agree": 8, "disagree": 0}, "on_each_pair's_order": {"agree": 28, "disagree": 0}, "mean_difference": -1.62, "mean_absolute_difference_as_percent_of_the_mean_size": 0.9, "mean_absolute_difference_in_changes_between_members_as_percent_of_their_mean_size": 2.3}, "HSE06 against r²SCAN": {"on_each_member's_sign": {"agree": 8, "disagree": 0}, "on_each_pair's_order": {"agree": 27, "disagree": 0, "too_close_to_tell": 1}, "mean_difference": 12.6, "mean_absolute_difference_as_percent_of_the_mean_size": 4.9, "mean_absolute_difference_in_changes_between_members_as_percent_of_their_mean_size": 5.8}}}, {"quantity": "the size of ¹¹⁵In's C_Q at the nearest metal to an H on metal at charge +2, in MHz", "methods_and_checks": ["Plane-wave PAW DFT in VASP 6.6.1, with the potentials In_d, Ga_d_GW, Zn, O and H, at 450 eV, in a periodic amorphous cell of about 72 metal atoms, made self-consistent at the one k-point (¼, ¼, ¼). Each run begins with a rough one in PBEsol, which in a charged cell gives a BRMIX warning, as it starts from neutral atoms. Every run is a single point at a structure that r²SCAN relaxed in our DFT code, in a cell that a learned potential had quenched. A defect's structure is a minimum from a search about one site. It needn't be the lowest there, nor its charge the stable one. The cell has one defect for about 100 O, and a uniform background cancels any charge. Its O are matched to the perfect film's by the least movement, which also names any vacant site, and a distance from the defect is from the nearest of that site and its H. r²SCAN and LAK are meta-GGAs, and HSE06 is a screened hybrid. A quadrupole coupling, as NMR sees it, is C_Q = eQV_zz/h, where V_zz is the largest principal value in size of the electric field gradient at the nucleus, with the atoms at rest and no spin. η is that tensor's asymmetry, from 0 to 1, and near 1 the sign of C_Q means little. Q is 2.85783 for ²H, −25.58 for ¹⁷O, 772 for ¹¹⁵In, 107 for ⁷¹Ga and 122 for ⁶⁷Zn, in mb (Pyykkö, Mol. Phys. 116, 1328, 2018), the last good to 8%. The cores are frozen, so their polarisation is left out. The atoms described are any H, any hydroxyl's O, the nearest metal to any H on metal and, where electrons are trapped, the nearby metal or pair of metals whose spheres gain most s electrons in r²SCAN. Beside an H, those must also match the metals that hold the electrons in our DFT code. If that leaves no O or no metal, the most changed one is added, which is that within 4 Å whose 1s level the defect moves most, up or down. In, Ga and Zn count as bonded to O within 2.65, 2.35 and 2.5 Å, and to H within 2.45, 2.2 and 2.25, and H to O within 1.3. Against PySCF's r²SCAN with all electrons in 11 small molecules, the gradients at In, Ga and Zn were on average 10 to 12% too small with the usual potentials, and 2 to 4% with semicore ones, which free the next s and p shells. With either they were about 4% too small at O, and 3% too large at H. In four cells of amorphous InGaZnO₄, semicore potentials raised In's by 10%, Ga's by 9% and Zn's by 4%. No value here is corrected for that. In five defects' cells with the usual potentials, a cutoff of 600 eV or four k-points moved an element's in r²SCAN by under 1% on average. No larger cell was tried, and no second code has repeated a film. Against seven measured couplings of Zn, Ga and O in crystalline oxides and hydroxides, r²SCAN's median miss was 20%, which misses our bar of 15%, LAK's 20% and HSE06's 18%. r²SCAN's were 20 to 26% too small at three Ga, 43% at the one Zn, and up to 17% too large at three O. With semicore potentials, which we tried afterwards, its median miss was 18%. We found none at In or H, or in a film."], "members": [{"member": "cell 1, site 163, In 20 (5 O and 1 H)", "r²SCAN": 288.0, "LAK": 286.0, "HSE06": 304.0}, {"member": "cell 2, site 94, In 4 (5 O and 1 H)", "r²SCAN": 194.0, "LAK": 193.0, "HSE06": 200.0}, {"member": "cell 4, site 110, In 37 (4 O and 1 H)", "note": "Its form leaves a lasting rearrangement of the film.", "r²SCAN": 162.0, "LAK": 159.0, "HSE06": 174.0}, {"member": "cell 5, site 83, In 30 (4 O and 1 H)"}, {"member": "cell 6, site 143, In 39 (5 O and 1 H)", "r²SCAN": 285.0, "LAK": 285.0, "HSE06": 298.0}]}, {"quantity": "the size of ¹⁷O's C_Q at a hydroxyl's O at charge +2, in MHz", "methods_and_checks": ["Plane-wave PAW DFT in VASP 6.6.1, with the potentials In_d, Ga_d_GW, Zn, O and H, at 450 eV, in a periodic amorphous cell of about 72 metal atoms, made self-consistent at the one k-point (¼, ¼, ¼). Each run begins with a rough one in PBEsol, which in a charged cell gives a BRMIX warning, as it starts from neutral atoms. Every run is a single point at a structure that r²SCAN relaxed in our DFT code, in a cell that a learned potential had quenched. A defect's structure is a minimum from a search about one site. It needn't be the lowest there, nor its charge the stable one. The cell has one defect for about 100 O, and a uniform background cancels any charge. Its O are matched to the perfect film's by the least movement, which also names any vacant site, and a distance from the defect is from the nearest of that site and its H. r²SCAN and LAK are meta-GGAs, and HSE06 is a screened hybrid. A quadrupole coupling, as NMR sees it, is C_Q = eQV_zz/h, where V_zz is the largest principal value in size of the electric field gradient at the nucleus, with the atoms at rest and no spin. η is that tensor's asymmetry, from 0 to 1, and near 1 the sign of C_Q means little. Q is 2.85783 for ²H, −25.58 for ¹⁷O, 772 for ¹¹⁵In, 107 for ⁷¹Ga and 122 for ⁶⁷Zn, in mb (Pyykkö, Mol. Phys. 116, 1328, 2018), the last good to 8%. The cores are frozen, so their polarisation is left out. The atoms described are any H, any hydroxyl's O, the nearest metal to any H on metal and, where electrons are trapped, the nearby metal or pair of metals whose spheres gain most s electrons in r²SCAN. Beside an H, those must also match the metals that hold the electrons in our DFT code. If that leaves no O or no metal, the most changed one is added, which is that within 4 Å whose 1s level the defect moves most, up or down. In, Ga and Zn count as bonded to O within 2.65, 2.35 and 2.5 Å, and to H within 2.45, 2.2 and 2.25, and H to O within 1.3. Against PySCF's r²SCAN with all electrons in 11 small molecules, the gradients at In, Ga and Zn were on average 10 to 12% too small with the usual potentials, and 2 to 4% with semicore ones, which free the next s and p shells. With either they were about 4% too small at O, and 3% too large at H. In four cells of amorphous InGaZnO₄, semicore potentials raised In's by 10%, Ga's by 9% and Zn's by 4%. No value here is corrected for that. In five defects' cells with the usual potentials, a cutoff of 600 eV or four k-points moved an element's in r²SCAN by under 1% on average. No larger cell was tried, and no second code has repeated a film. Against seven measured couplings of Zn, Ga and O in crystalline oxides and hydroxides, r²SCAN's median miss was 20%, which misses our bar of 15%, LAK's 20% and HSE06's 18%. r²SCAN's were 20 to 26% too small at three Ga, 43% at the one Zn, and up to 17% too large at three O. With semicore potentials, which we tried afterwards, its median miss was 18%. We found none at In or H, or in a film."], "members": [{"member": "cell 1, site 163, O 152 (InZn2)", "r²SCAN": 4.34, "LAK": 4.74, "HSE06": 4.35}, {"member": "cell 2, site 94, O 113 (In3)", "r²SCAN": 5.96, "LAK": 6.24, "HSE06": 5.93}, {"member": "cell 3, site 164, O 146 (InZn2)", "r²SCAN": 5.21, "LAK": 5.53, "HSE06": 5.25}, {"member": "cell 4, site 110, O 88 (In3)", "note": "Its form leaves a lasting rearrangement of the film.", "r²SCAN": 4.6, "LAK": 4.78, "HSE06": 4.67}, {"member": "cell 6, site 143, O 83 (In3)", "r²SCAN": 3.16, "LAK": 3.53, "HSE06": 3.1}]}, {"quantity": "the size of ¹⁷O's C_Q at the most changed O within 4 Å at charge 0, in MHz", "methods_and_checks": ["Plane-wave PAW DFT in VASP 6.6.1, with the potentials In_d, Ga_d_GW, Zn, O and H, at 450 eV, in a periodic amorphous cell of about 72 metal atoms, made self-consistent at the one k-point (¼, ¼, ¼). Each run begins with a rough one in PBEsol, which in a charged cell gives a BRMIX warning, as it starts from neutral atoms. Every run is a single point at a structure that r²SCAN relaxed in our DFT code, in a cell that a learned potential had quenched. A defect's structure is a minimum from a search about one site. It needn't be the lowest there, nor its charge the stable one. The cell has one defect for about 100 O, and a uniform background cancels any charge. Its O are matched to the perfect film's by the least movement, which also names any vacant site, and a distance from the defect is from the nearest of that site and its H. r²SCAN and LAK are meta-GGAs, and HSE06 is a screened hybrid. A quadrupole coupling, as NMR sees it, is C_Q = eQV_zz/h, where V_zz is the largest principal value in size of the electric field gradient at the nucleus, with the atoms at rest and no spin. η is that tensor's asymmetry, from 0 to 1, and near 1 the sign of C_Q means little. Q is 2.85783 for ²H, −25.58 for ¹⁷O, 772 for ¹¹⁵In, 107 for ⁷¹Ga and 122 for ⁶⁷Zn, in mb (Pyykkö, Mol. Phys. 116, 1328, 2018), the last good to 8%. The cores are frozen, so their polarisation is left out. The atoms described are any H, any hydroxyl's O, the nearest metal to any H on metal and, where electrons are trapped, the nearby metal or pair of metals whose spheres gain most s electrons in r²SCAN. Beside an H, those must also match the metals that hold the electrons in our DFT code. If that leaves no O or no metal, the most changed one is added, which is that within 4 Å whose 1s level the defect moves most, up or down. In, Ga and Zn count as bonded to O within 2.65, 2.35 and 2.5 Å, and to H within 2.45, 2.2 and 2.25, and H to O within 1.3. Against PySCF's r²SCAN with all electrons in 11 small molecules, the gradients at In, Ga and Zn were on average 10 to 12% too small with the usual potentials, and 2 to 4% with semicore ones, which free the next s and p shells. With either they were about 4% too small at O, and 3% too large at H. In four cells of amorphous InGaZnO₄, semicore potentials raised In's by 10%, Ga's by 9% and Zn's by 4%. No value here is corrected for that. In five defects' cells with the usual potentials, a cutoff of 600 eV or four k-points moved an element's in r²SCAN by under 1% on average. No larger cell was tried, and no second code has repeated a film. Against seven measured couplings of Zn, Ga and O in crystalline oxides and hydroxides, r²SCAN's median miss was 20%, which misses our bar of 15%, LAK's 20% and HSE06's 18%. r²SCAN's were 20 to 26% too small at three Ga, 43% at the one Zn, and up to 17% too large at three O. With semicore potentials, which we tried afterwards, its median miss was 18%. We found none at In or H, or in a film."], "members": [{"member": "cell 1, site 163, O 84 (In3Zn)", "r²SCAN": 1.8, "LAK": 1.8, "HSE06": 1.82}, {"member": "cell 2, site 94, O 77 (In2Zn2)", "note": "Its form leaves a lasting rearrangement of the film.", "r²SCAN": 1.94, "LAK": 1.92, "HSE06": 1.94}, {"member": "cell 3, site 164, O 132 (In3Zn)", "r²SCAN": 3.27, "LAK": 3.16, "HSE06": 3.36}, {"member": "cell 4, site 110, O 72 (In2Ga)", "r²SCAN": 4.71, "LAK": 4.51, "HSE06": 4.93}, {"r²SCAN": 4.38, "LAK": 4.03, "HSE06": 4.64}, {"member": "cell 6, site 143, O 144 (In3Zn)", "r²SCAN": 3.31, "LAK": 3.07, "HSE06": 3.57}], "agreement": {"margin": 0.02, "all methods": {"on_each_member's_sign": {"agree": 6, "disagree": 0}, "on_each_pair's_order": {"agree": 14, "disagree": 1}}, "LAK against r²SCAN": {"on_each_member's_sign": {"agree": 6, "disagree": 0}, "on_each_pair's_order": {"agree": 14, "disagree": 1}, "mean_difference": -0.153, "mean_absolute_difference_as_percent_of_the_mean_size": 4.7, "mean_absolute_difference_in_changes_between_members_as_percent_of_their_mean_size": 11.4}, "HSE06 against r²SCAN": {"on_each_member's_sign": {"agree": 6, "disagree": 0}, "on_each_pair's_order": {"agree": 15, "disagree": 0}, "mean_difference": 0.142, "mean_absolute_difference_as_percent_of_the_mean_size": 4.4, "mean_absolute_difference_in_changes_between_members_as_percent_of_their_mean_size": 9.8}}}, {"quantity": "the size of ⁶⁷Zn's C_Q at the nearest metal to an H on metal at charge 0, in MHz", "methods_and_checks": ["Plane-wave PAW DFT in VASP 6.6.1, with the potentials In_d, Ga_d_GW, Zn, O and H, at 450 eV, in a periodic amorphous cell of about 72 metal atoms, made self-consistent at the one k-point (¼, ¼, ¼). Each run begins with a rough one in PBEsol, which in a charged cell gives a BRMIX warning, as it starts from neutral atoms. Every run is a single point at a structure that r²SCAN relaxed in our DFT code, in a cell that a learned potential had quenched. A defect's structure is a minimum from a search about one site. It needn't be the lowest there, nor its charge the stable one. The cell has one defect for about 100 O, and a uniform background cancels any charge. Its O are matched to the perfect film's by the least movement, which also names any vacant site, and a distance from the defect is from the nearest of that site and its H. r²SCAN and LAK are meta-GGAs, and HSE06 is a screened hybrid. A quadrupole coupling, as NMR sees it, is C_Q = eQV_zz/h, where V_zz is the largest principal value in size of the electric field gradient at the nucleus, with the atoms at rest and no spin. η is that tensor's asymmetry, from 0 to 1, and near 1 the sign of C_Q means little. Q is 2.85783 for ²H, −25.58 for ¹⁷O, 772 for ¹¹⁵In, 107 for ⁷¹Ga and 122 for ⁶⁷Zn, in mb (Pyykkö, Mol. Phys. 116, 1328, 2018), the last good to 8%. The cores are frozen, so their polarisation is left out. The atoms described are any H, any hydroxyl's O, the nearest metal to any H on metal and, where electrons are trapped, the nearby metal or pair of metals whose spheres gain most s electrons in r²SCAN. Beside an H, those must also match the metals that hold the electrons in our DFT code. If that leaves no O or no metal, the most changed one is added, which is that within 4 Å whose 1s level the defect moves most, up or down. In, Ga and Zn count as bonded to O within 2.65, 2.35 and 2.5 Å, and to H within 2.45, 2.2 and 2.25, and H to O within 1.3. Against PySCF's r²SCAN with all electrons in 11 small molecules, the gradients at In, Ga and Zn were on average 10 to 12% too small with the usual potentials, and 2 to 4% with semicore ones, which free the next s and p shells. With either they were about 4% too small at O, and 3% too large at H. In four cells of amorphous InGaZnO₄, semicore potentials raised In's by 10%, Ga's by 9% and Zn's by 4%. No value here is corrected for that. In five defects' cells with the usual potentials, a cutoff of 600 eV or four k-points moved an element's in r²SCAN by under 1% on average. No larger cell was tried, and no second code has repeated a film. Against seven measured couplings of Zn, Ga and O in crystalline oxides and hydroxides, r²SCAN's median miss was 20%, which misses our bar of 15%, LAK's 20% and HSE06's 18%. r²SCAN's were 20 to 26% too small at three Ga, 43% at the one Zn, and up to 17% too large at three O. With semicore potentials, which we tried afterwards, its median miss was 18%. We found none at In or H, or in a film."], "members": [{"member": "cell 2, site 94, Zn 71 (3 O and 1 H)", "note": "Its form leaves a lasting rearrangement of the film.", "r²SCAN": 15.1, "LAK": 15.1, "HSE06": 15.4}, {"member": "cell 6, site 143, Zn 55 (3 O and 1 H)", "r²SCAN": 24.3, "LAK": 24.7, "HSE06": 24.6}], "agreement": {"margin": 0.2, "all methods": {"on_each_member's_sign": {"agree": 2, "disagree": 0}, "on_each_pair's_order": {"agree": 1, "disagree": 0}}, "LAK against r²SCAN": {"on_each_member's_sign": {"agree": 2, "disagree": 0}, "on_each_pair's_order": {"agree": 1, "disagree": 0}, "mean_difference": 0.2, "mean_absolute_difference_as_percent_of_the_mean_size": 1.0, "mean_absolute_difference_in_changes_between_members_as_percent_of_their_mean_size": 4.3}, "HSE06 against r²SCAN": {"on_each_member's_sign": {"agree": 2, "disagree": 0}, "on_each_pair's_order": {"agree": 1, "disagree": 0}, "mean_difference": 0.3, "mean_absolute_difference_as_percent_of_the_mean_size": 1.5, "mean_absolute_difference_in_changes_between_members_as_percent_of_their_mean_size": 0.0}}}, {"quantity": "the size of ⁷¹Ga's C_Q at the nearest metal to an H on metal at charge 0, in MHz", "methods_and_checks": ["Plane-wave PAW DFT in VASP 6.6.1, with the potentials In_d, Ga_d_GW, Zn, O and H, at 450 eV, in a periodic amorphous cell of about 72 metal atoms, made self-consistent at the one k-point (¼, ¼, ¼). Each run begins with a rough one in PBEsol, which in a charged cell gives a BRMIX warning, as it starts from neutral atoms. Every run is a single point at a structure that r²SCAN relaxed in our DFT code, in a cell that a learned potential had quenched. A defect's structure is a minimum from a search about one site. It needn't be the lowest there, nor its charge the stable one. The cell has one defect for about 100 O, and a uniform background cancels any charge. Its O are matched to the perfect film's by the least movement, which also names any vacant site, and a distance from the defect is from the nearest of that site and its H. r²SCAN and LAK are meta-GGAs, and HSE06 is a screened hybrid. A quadrupole coupling, as NMR sees it, is C_Q = eQV_zz/h, where V_zz is the largest principal value in size of the electric field gradient at the nucleus, with the atoms at rest and no spin. η is that tensor's asymmetry, from 0 to 1, and near 1 the sign of C_Q means little. Q is 2.85783 for ²H, −25.58 for ¹⁷O, 772 for ¹¹⁵In, 107 for ⁷¹Ga and 122 for ⁶⁷Zn, in mb (Pyykkö, Mol. Phys. 116, 1328, 2018), the last good to 8%. The cores are frozen, so their polarisation is left out. The atoms described are any H, any hydroxyl's O, the nearest metal to any H on metal and, where electrons are trapped, the nearby metal or pair of metals whose spheres gain most s electrons in r²SCAN. Beside an H, those must also match the metals that hold the electrons in our DFT code. If that leaves no O or no metal, the most changed one is added, which is that within 4 Å whose 1s level the defect moves most, up or down. In, Ga and Zn count as bonded to O within 2.65, 2.35 and 2.5 Å, and to H within 2.45, 2.2 and 2.25, and H to O within 1.3. Against PySCF's r²SCAN with all electrons in 11 small molecules, the gradients at In, Ga and Zn were on average 10 to 12% too small with the usual potentials, and 2 to 4% with semicore ones, which free the next s and p shells. With either they were about 4% too small at O, and 3% too large at H. In four cells of amorphous InGaZnO₄, semicore potentials raised In's by 10%, Ga's by 9% and Zn's by 4%. No value here is corrected for that. In five defects' cells with the usual potentials, a cutoff of 600 eV or four k-points moved an element's in r²SCAN by under 1% on average. No larger cell was tried, and no second code has repeated a film. Against seven measured couplings of Zn, Ga and O in crystalline oxides and hydroxides, r²SCAN's median miss was 20%, which misses our bar of 15%, LAK's 20% and HSE06's 18%. r²SCAN's were 20 to 26% too small at three Ga, 43% at the one Zn, and up to 17% too large at three O. With semicore potentials, which we tried afterwards, its median miss was 18%. We found none at In or H, or in a film."], "members": [{"member": "cell 3, site 164, Ga 45 (4 O and 1 H)", "r²SCAN": 16.3, "LAK": 16.6, "HSE06": 17.2}, {"member": "cell 5, site 83, Ga 47 (4 O and 1 H)", "r²SCAN": 11.1, "LAK": 11.3, "HSE06": 11.5}], "agreement": {"margin": 0.2, "all methods": {"on_each_member's_sign": {"agree": 2, "disagree": 0}, "on_each_pair's_order": {"agree": 1, "disagree": 0}}, "LAK against r²SCAN": {"on_each_member's_sign": {"agree": 2, "disagree": 0}, "on_each_pair's_order": {"agree": 1, "disagree": 0}, "mean_difference": 0.25, "mean_absolute_difference_as_percent_of_the_mean_size": 1.8, "mean_absolute_difference_in_changes_between_members_as_percent_of_their_mean_size": 1.9}, "HSE06 against r²SCAN": {"on_each_member's_sign": {"agree": 2, "disagree": 0}, "on_each_pair's_order": {"agree": 1, "disagree": 0}, "mean_difference": 0.65, "mean_absolute_difference_as_percent_of_the_mean_size": 4.7, "mean_absolute_difference_in_changes_between_members_as_percent_of_their_mean_size": 9.6}}}]}